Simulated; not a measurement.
{"formula": "MgIr2Ga3", "space_group": "Cmmm", "property": "Mössbauer parameters", "of": {"nucleus": "193Ir"}, "method": {"name": "r²SCAN", "program": "dft", "known_error": "These runs use's own PAW data, which differ from the ground state's."}, "notes": ["Spin–orbit coupling is left out, which can move the gradients at and beside Ir. In our tests it moved some heavy elements' by next to nothing, and Bi's in Bi₂Se₃ by over half."], "structure": {"cell": {"a": 8.436, "b": 8.927, "c": 2.831}, "sites": [["Mg", "2a", 0, 0, 0], ["Ir", "4j", 0, 0.2647, 0.5], ["Ga", "2b", 0.5, 0, 0], ["Ga", "4e", 0.25, 0.25, 0]], "relaxed_in": "r²SCAN", "starting_structure": "a calculated one from the Alexandria database"}, "values": {"sites": {"Ir": {"isomer_shift_mm_per_s": -0.39, "quadrupole_splitting_mm_per_s": -1.6, "Vzz_1e21_V_per_m2": -10.4, "asymmetry": 0.1, "Vzz_axis": "along c (towards a neighbouring Ir)"}}}, "ground_state": {"method": "r²SCAN", "program": "dft", "energy_above_hull_meV_per_atom": 75, "magnetic_order": "none"}, "notes_on_the_results": {"notes": ["The parameters are for atoms at rest. Velocities are for the γ ray of 73 keV. The splitting has the sign of eQVzz, for the ground level's tabulated quadrupole moment Q of +751 mb (Stone, IAEA, INDC(NDS)-0833, 2021).", "By Löwdin's projections in the DFT code, Ir's d orbitals hold 8.25 electrons, and dxy + dx²−y² − (dxz + dyz)/2 − dz² is +0.11, with z along the axis of Vzz. These counts move charge from anions to cations, so they compare only between sites with like neighbours, and to about 0.03 electron. A positive imbalance makes Vzz more positive, but uneven p orbitals, which aren't counted, often outweigh it.", "The isomer shift is against Ir metal, from the density at the nucleus by a straight line that is fitted to the measured shifts of 7 sites. So few sites make the known error itself unsure, and five of them are complex ions, which we calculated in salts of our own choice.", "The remaining notes are on the crystal's structure and ground state.", "The crystal's relaxation began in space group Cmcm with 12 atoms in the primitive cell, and ended within 0.03 Å of the higher symmetry of space group Cmmm."]}, "run_times": {"this_property": ["r²SCAN single point with electric field gradients (6 atoms, 3,920 k-points): 51 s on 4 vCPUs (Intel Xeon).", "r²SCAN single point with electric field gradients on a coarser k-mesh as a check (6 atoms, 1,782 k-points): 23 s on 4 vCPUs (Intel Xeon).", "r²SCAN single point (6 atoms, 832 k-points): 37 s on 4 vCPUs (Intel Xeon).", "Together these used 7.4 vCPU-minutes."]}}